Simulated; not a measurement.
{"formula": "NbRh5Ga4", "space_group": "P4/mmm", "property": "relaxed structure and formation energy", "method": {"name": "r²SCAN", "program": "dft", "known_error": "On alloys and other crystals with few anions or none in our tests, it missed measured formation enthalpies by 0.05 eV per atom and volumes by 1.5% on average. Its competing phases and elements may have used any of our builds. Put on one zero, their energies agreed within 0.13 meV per atom in nine of ten, but about one magnetic run in fifty ended in another state."}, "notes": ["A learned potential took the relaxation's first steps, and DFT finished it. No distortion of lower symmetry was looked for, except any that an order of spins or orbitals brings, so the crystal may be unstable against one.", "The hull is built from a list of measured and predicted phases of these elements, in the same method. Most of those were relaxed by a learned potential and then loosely by DFT, which in a few left the potential's cell as it was.", "In our tests the cohesive energies of 22 transition metals missed by 0.4 eV per atom on average, and a compound carries its elements' errors in proportion.", "The states at the Fermi level are averaged over about 0.1 eV.", "A label such as Rh1 counts that element's sites, in the structure's order.", "The formation energy is relative to bcc Nb, fcc Rh and α-Ga.", "Our list of phases has no other structure of this formula, so none was compared."], "structure": {"cell": {"a": 2.942, "c": 16.095}, "sites": [["Nb", "1a", 0, 0, 0], ["Rh", "1d", 0.5, 0.5, 0.5], ["Rh", "2h", 0.5, 0.5, 0.1188], ["Rh", "2h", 0.5, 0.5, 0.311], ["Ga", "2g", 0, 0, 0.2112], ["Ga", "2g", 0, 0, 0.4042]], "relaxed_in": "r²SCAN", "before_relaxation": {"source": "a calculated one from the Open Quantum Materials Database", "space_group": "P4/mmm", "cell": {"a": 2.973, "c": 16.248}, "sites": [["Nb", "1a", 0, 0, 0], ["Rh", "1d", 0.5, 0.5, 0.5], ["Rh", "2h", 0.5, 0.5, 0.1179], ["Rh", "2h", 0.5, 0.5, 0.3107], ["Ga", "2g", 0, 0, 0.2112], ["Ga", "2g", 0, 0, 0.4043]]}}, "values": {"formation_energy_eV_per_atom": -0.702, "energy_above_hull_meV_per_atom": 9, "cohesive_energy_eV_per_atom": 5.2, "band_gap_eV": 0.0, "states_at_fermi_level_per_eV_per_atom": 0.31, "unenhanced_sommerfeld_coefficient_mJ_per_K2_per_mol_of_atoms": 0.74, "density_g_per_cm3": 10.56, "volume_Å3_per_atom": 13.93, "magnetic_order": "none", "dimensions_of_bonding": 3, "is_polar": false, "nearest_neighbours_Å": {"Rh–Ga": 2.56, "Nb–Rh": 2.83}, "neighbours": {"Nb": "8 Rh at 2.83 Å and 4 Nb at 2.94 Å [cuboctahedron]", "Rh1": "8 Ga at 2.59 Å and 6 Rh (4 at 2.94 and 2 at 3.04 Å)", "Rh2": "4 Ga at 2.56 Å, 4 Nb at 2.83 Å and 5 Rh (4 at 2.94 and 1 at 3.09 Å)", "Rh3": "8 Ga (4 at 2.56 and 4 at 2.63 Å) and 6 Rh (4 at 2.94, 1 at 3.04 and 1 at 3.09 Å)", "Ga1": "8 Rh (4 at 2.56 and 4 at 2.63 Å) and 4 Ga at 2.94 Å", "Ga2": "8 Rh (4 at 2.56 and 4 at 2.59 Å) and 4 Ga at 2.94 Å"}, "shortest_distances_of_other_pairs_Å": {"Nb–Ga": 3.4}, "lowest_mixture_of_other_formulas": [{"formula": "RhGa", "space_group": "Pm-3m", "share_of_atoms": 0.6, "formation_energy_eV_per_atom": -0.727, "structure_is_from": "the Materials Project"}, {"formula": "Rh2NbGa", "space_group": "I4/mmm", "share_of_atoms": 0.4, "formation_energy_eV_per_atom": -0.687, "structure_is_from": "Alexandria"}], "energy_above_that_mixture_meV_per_atom": 9}, "notes_on_the_results": {"notes": ["The relaxed crystal is itself among the listed phases, one from OQMD.", "No lower state came from starting with parallel or opposed spins. The first, coarse run had moments, which died in the relaxation."]}, "run_times": {"relaxation_and_ground_state": ["The learned potential PET-MAD, first guess at the structure, which DFT may not use (10 atoms): 11 s on 4 vCPUs (AMD EPYC).", "r²SCAN single point, 6 runs (10 atoms): from 9 s (288 k-points, light settings) to 18 s (288 k-points, spin-polarised, light settings) on 4 vCPUs (AMD EPYC), summing to 88 s.", "r²SCAN single point, 4 runs (20 atoms, 144 k-points, spin-polarised, light settings): 12 to 17 s each on 16 vCPUs (AMD EPYC), summing to 55 s.", "r²SCAN relaxation, 3 runs (10 atoms): from 9 s (676 k-points, 3 steps) to 14 s (324 k-points, spin-polarised, 5 steps) on 16 vCPUs (AMD EPYC), summing to 35 s.", "r²SCAN single point with band energies (10 atoms, 507 k-points, bands at 169 k-points): 10 s on 16 vCPUs (AMD EPYC).", "Together these used 33 vCPU-minutes."]}}